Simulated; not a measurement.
{"formula": "Cs3ThNp2Se6", "space_group": "C2/m", "property": "orbital make-up of the electronic states", "method": {"name": "r²SCAN+rVV10, with Löwdin's projections of the states", "program": "our DFT code", "known_error": "In our tests on 61 crystals, our DFT code and VASP agreed within 0.05 eV on a centre and 1 point on a share nine times in ten, but another choice of orbitals often changes a share by 10 to 60% of itself, and typically moves a centre by 0.1 eV, or by 0.3 for an early metal's d and 0.7 for a metal's p."}, "notes": ["Our DFT code projects the states on free atoms' orbitals, made orthogonal by Löwdin's method, and our own script averages over energy, so counts and shares are approximate.", "A shell's centre is the mean energy of the middle 80% of its filled states, over all its element's atoms, and its marks are the means around their 10% and 90% points. Its count includes its share of the bonds, so a formally empty shell has one too.", "Energies are from the Fermi level, and states are counted down to −12 eV, or −17 for Cs 5p, Th 6d, Np 6d and Se 4p. A shell may have gaps between its marks, so its centre is a mean and needn't be a level. Weight in a distant band can pull a mark far out, and the centre too.", "In reality the 5f states of Np are much changed by spin–orbit coupling and by correlation, which are left out, so their figures are only a rough guide.", "Densities of states are of both spins, and are converged to about 5%, except beside narrow peaks and in dips. Those at the Fermi level are averaged over about 0.1 eV, so beside a steep edge they take in its tail.", "The empty d shell of Cs isn't projected on, though those of Ca, Sr and Ba are. So the other atoms' figures take in part of that weight, and can read up to about a fifth higher than they would beside one of those three.", "The rest of the states lies in shells that aren't named, such as most elements' outer s, or in no orbital, as between the atoms. Most metals' empty p shells aren't projected on, so their neighbours' counts and shares take in part of that weight.", "The d shells of Th and Np are wide enough to take in part of the neighbours' states, so their weight in the filled states and at the Fermi level can be too high.", "The f shell of Th is empty in the free atom, so its count is mixed in from other states, and its weight in the filled states and at the Fermi level depends much on the projection.", "These states are calculated without spin–orbit coupling, which would split Cs 5p, Se 4p, Th 5f and Th 6d.", "The remaining notes are on the crystal's structure and ground state.", "A partly filled 5f shell has several states in r²SCAN, and a calculation can end in one that is up to 0.1 eV per atom above the lowest, with another gap and another ranking of the magnetic orders. In our tests, r²SCAN's volumes for metals with moments on uranium, plutonium or americium ran from 6% too small to 15% too large.", "The ground state's moments on neptunium are the spins alone, without the orbital moments that spin–orbit coupling brings. The real moments on neptunium, and their order, may be quite different, and in many such metals they vanish.", "r²SCAN+rVV10 can give a metal moments that are too large, or that the real one lacks, and can choose the wrong order."], "caution": "The crystal's structure or ground state is in some doubt; see the notes after the results.", "structure": {"cell": {"a": 7.464, "b": 12.925, "c": 8.715, "beta": 106.58}, "sites": [["Cs", "2a", 0, 0, 0], ["Cs", "4g", 0, 0.3323, 0], ["Th", "2d", 0, 0.5, 0.5], ["Np", "4h", 0, 0.1665, 0.5], ["Se", "4i", 0.2339, 0, 0.6926], ["Se", "8j", 0.2291, 0.3348, 0.6921]], "relaxed_in": "r²SCAN+rVV10", "starting_structure": "a calculated one from the Alexandria database"}, "values": {"filled_shells": {"Cs 5p": {"electrons_per_atom": 6.0, "centre_eV": -10.56, "lower_mark_eV": -11.0, "upper_mark_eV": -10.3}, "Th 6d": {"electrons_per_atom": 2.4, "centre_eV": null, "lower_mark_eV": null, "upper_mark_eV": -1.5}, "Th 5f": {"electrons_per_atom": 0.6, "centre_eV": -3.26, "lower_mark_eV": -4.3, "upper_mark_eV": -1.1}, "Np 6d": {"electrons_per_atom": 2.0, "centre_eV": null, "lower_mark_eV": null, "upper_mark_eV": -1.4}, "Np 5f": {"electrons_per_atom": 4.1, "centre_eV": -1.82, "lower_mark_eV": -3.0, "upper_mark_eV": -1.5}, "Se 4p": {"electrons_per_atom": 4.7, "centre_eV": -3.99, "lower_mark_eV": -5.1, "upper_mark_eV": -3.2}}, "states_at_the_fermi_level_per_eV_per_atom": 0.33, "mean_states_per_eV_per_atom_in_ranges_from_the_fermi_level": {"−1.5 to 0 eV": 0.13, "−0.3 to 0 eV": 0.22, "0 to 0.3 eV": 0.92, "0 to 1.5 eV": 1.7}, "shares_at_the_fermi_level_percent": {"Np 6d": 37, "Th 6d": 19, "Np 5f": 11, "Se 4p": 7, "Th 5f": 6, "the rest": 19}, "states_at_the_fermi_level_per_eV_per_atom_of_its_element": {"Th 6d": 0.76, "Th 5f": 0.25, "Np 6d": 0.73, "Np 5f": 0.21, "Se 4p": 0.049}}, "ground_state": {"method": "r²SCAN+rVV10", "program": "our DFT code", "energy_above_hull_meV_per_atom": 4, "magnetic_order": "ferromagnetic", "kind_of_order_is_decided_in_this_method": false}, "notes_on_the_results": {"notes": ["Part of Th 6d lies far down, among the s bands, which pull its lower mark down to −12.5 eV, and can pull its centre too, which comes out at −4.87 eV, so neither is given as a value.", "Part of Np 6d lies far down, among the s bands, which pull its lower mark down to −13.4 eV, and can pull its centre too, which comes out at −4.94 eV, so neither is given as a value.", "Within 1.5 eV of the Fermi level the density of states, per eV and atom and averaged over about 0.1 eV, is highest (3.96) at +1.25 eV. It stays above half of that from +1.02 to +1.43 eV. Unaveraged, it is under 0.002, as in a gap or a very light band, from about −1.28 to −0.58 eV.", "The remaining notes are on the crystal's structure and ground state.", "The magnetic order is undecided, since the lowest states are too close to rank with confidence.", "The ground state's Fermi level lies about 0.6 eV above a gap of about 0.7 eV, with 1 electron between them for every 12 atoms. DFT can miss strong correlation in the 5f bands of neptunium, so the real states at the Fermi level may be quite different."]}, "run_times": {"this_property": ["Our DFT code, r²SCAN+rVV10 single point with density of states (12 atoms, 180 k-points, 968-point k-mesh for the density of states, spin-polarised): 4.4 min on 16 vCPUs (Intel Xeon)."]}}